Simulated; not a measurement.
{"property": "capture of carriers at a defect's level", "host": "α-Al₂O₃", "formula": "Al2O3", "space_group": "R-3c", "defect": "Si on a site of Al next to Si on a site of Al", "symbol": "Si_Al–Si_Al", "level": "(0/-1)", "method": "Every value is calculated by DFT, and not measured, in our plane-wave PAW DFT code. Each is under its method's name: the screened hybrid HSE06; DD-r²SCAN, which is r²SCAN with a share of 1/ε∞ = 0.322 of unscreened exact exchange; the middle-range hybrid HISS; or plain r²SCAN, whose gap is too narrow. The cell has 190 sites, on r²SCAN's lattice, with one mean-value k-point and smooth cutoffs centred on 510 eV (HSE06 and HISS) and 540 eV (DD-r²SCAN and r²SCAN). Each charge's start came from a search of many sites, shapes and spins in r²SCAN and HSE06, on an earlier build. HSE06 relaxed those starts. To find two states that a downhill path joins, one charge's structure is then given the other charge and relaxed. Each method relaxed both states at those spins, and followed each along the line through the minima, with closed shells kept unpolarised. Lower electronic states were searched for at both minima's structures, and not at the other points. The points take a looser SCF tolerance than the default, which moved a test's energy by under 0.2 meV. Where the carrier leaves its orbital on the defect, the difference of the two curves is extended as a straight line. Levels have Kumagai and Oba's correction (Phys. Rev. B 89, 195205), and count from that method's own band edges. The ions beyond the cell are added, as a second vibration that a point charge displaces, to the relaxation energies, Huang–Rhys factors, light, barriers and cross-sections. Cross-sections follow Alkauskas, Yan and Van de Walle (Phys. Rev. B 90, 075202), on each method's anharmonic curves. All take HSE06's electron–phonon coupling with the bands within 26 meV of the edge, uncorrected for the cell's charge, and a point charge's Sommerfeld factor at HSE06's harmonic mean mass. That analysis is by our own code. There is no spin–orbit coupling, dispersion term, vibrational entropy or narrowing of the gap by vibrations.", "lab_check": {"result": "This kind missed most of the marks that were set before it was compared with measurements. Only its levels passed. The figures are HSE06's, mostly for Si, Ge and GaN, and no gate oxide or silicon nitride was checked.", "levels": "Passed in HSE06 and DD-r²SCAN, and missed in the other two. 55 of 57 were found, and missed by 0.13 eV on average (10% of the gap), and by up to 0.67. DD-r²SCAN's missed by 0.13, HISS's by 0.18 and r²SCAN's by 0.28. Differences within a host missed by 0.14 eV, which is 90% of their mean size, though those over 0.2 eV had the right sign in 93% of pairs. The only three in oxides (Ga₂O₃ and ZnO) were all about 0.4 eV too shallow (34 to 71% of their depth). HSE06's gaps of GaN and AlN are 8% too narrow, and the other hybrids' 5 to 16% too wide. Oxides' gaps may be further off.", "relaxation_energies": "Missed. 20 were too large by 0.17 eV on average (53% of the measured mean), as an offset and not a factor, and the other hybrids' were larger still. In GaN about 0.07 eV of that comes from how the measured ones are defined. Changes within a host were good to 28%, and those over 0.1 eV had the right sign in 96% of pairs. Ten phonon energies were 37% too low, largely as they leave out the ions beyond the cell.", "light": "Missed. All 16 energies were too low, by 0.45 eV on average (17%; DD-r²SCAN's missed by 12% and HISS's by 11%) and by up to 1.3 in ZnO, though changes over 0.2 eV within a host all had the right sign. Ten widths in GaN were within 11% on average, but their order was unreliable.", "cross_sections": "Missed badly. 30 of 44 got a value. The 16 that release under three times their relaxation energy were off by a median factor of 10, and by up to 10⁵. The other 14 were off by a median factor of about 6,000, and by up to 10¹⁰ or more, nearly all too low, as were all 7 at attractive centres.", "barriers": "Missed. The cross-sections' own had a value for only 11, which missed by 0.02 eV on average, or as much as their size. Of the 16 classical barriers on the curves, 8 were under 0.1 eV, and the rest were 0.12 to 2.3 eV. So a high barrier or a small cross-section here doesn't show that the real capture is slow."}, "known_error": "A random sample, of 69 levels of 25 defects, was repeated in HSE06 in a cell about twice as large, at one k-point. In gaps over 2 eV the levels moved by 0.3% of the gap on average, the relaxation energies by 1.5% of their mean and the barriers by 5% of theirs. In narrower gaps those were 1.3%, 7% and 27%, the last mostly in a few cases. Cross-sections typically moved under twofold, but at worst by over 10⁵ (in Ge). By the later, fuller set of those repeats, about one in nine distances between the minima, and one in seven Huang–Rhys factors, moved by 10% or more. Searching 26 crossings in all coordinates changed their barriers by about 20% of their mean, and lowered 5 by over 0.1 eV. In a small cell, VASP's HSE06 repeated 172 sums of the two relaxation energies to 0.3% of their mean in the wider gaps, and to 0.5% in the narrower. In one more it ended in another electronic state, and was 55% higher. A barrier that rests on an extended curve is rough. Searching 61 defects again, with three times the random moves, found a lower state at 7 of their 183 stable charges (4%).", "definitions": "Q is the mass-weighted distance along the straight line from the higher charge's minimum (x = 0) to the lower's (x = 1). A charge's relaxation energy is its energy at the other's structure above its own minimum. Its phonon energy is from the cell's curvature along Q about that minimum, and its Huang–Rhys factor counts the phonons in its relaxation. A barrier on the curves is the least classical energy at which the two states meet, with the carrier at its band's edge. Tunnelling or a crossing off the line can make a real activation energy far lower, and a repulsive centre's field adds to it. Marcus's is (released − λ)²/4λ, for the mean relaxation energy λ, where the two are within twofold. A capture is inverted if it releases more than the final charge's relaxation energy. Light's energies are vertical ones, between the level and that band's edge. They're given where they lie in the gap and both charges keep the carrier on the defect, and don't show that it glows. A width is at half height, for a Gaussian. It takes one vibration along the line for all those in the cell, and so is narrower than they would give wherever soft and stiff ones both take part. A cross-section is for direct capture by many phonons alone, into one final structure, and is the coefficient over √(3kT/m), with the density-of-states mass. It leaves out capture through excited or hydrogen-like states, other vibrations, Auger capture and light, so a real one can be far larger. The carrier is taken to be in its band, though many oxides trap holes by themselves. A host's atom between the sites, with an empty site beside it, has sometimes just swung aside by about 1 Å, with its bonds whole. A small v is a vacancy.", "notes_with_values_in_HSE06_unless_they_name_another_method": ["Some of these results are doubtful; see the notes after them."], "band_gap_eV": {"HSE06": 8.11, "DD-r²SCAN": 10.15, "HISS": 9.45, "r²SCAN": 7.15}, "level_above_valence_band_eV": {"HSE06": 7.43, "DD-r²SCAN": 8.49, "HISS": 8.17, "r²SCAN": 6.58}, "distance_between_the_minima_u½Å": {"HSE06": 3.08, "DD-r²SCAN": 3.24, "HISS": 3.23, "r²SCAN": 3.04}, "longest_move_of_an_atom_Å": {"HSE06": 0.52, "DD-r²SCAN": 0.54, "HISS": 0.55, "r²SCAN": 0.51}, "part_of_each_relaxation_energy_from_ions_beyond_the_cell_eV": 0.39, "states": [{"charge": 0, "net_spin_μB": 0, "structure_in_HSE06": "One Si lies 0.93 Å from a 6-fold site of Al, with 4 O at 1.67 to 1.86 Å and 1 Si at 2.21 Å. One Si lies 0.37 Å from a 6-fold site of Al, with 3 O at 1.67 to 1.73 Å and 1 Si at 2.21 Å. Those two atoms are 2.21 Å apart.", "relaxation_energy_eV": {"HSE06": 2.17, "DD-r²SCAN": 2.29, "HISS": 2.32, "r²SCAN": 2.1}, "phonon_energy_meV": {"HSE06": 52, "DD-r²SCAN": 52, "HISS": 53, "r²SCAN": 51}, "Huang_Rhys_factor": {"HSE06": 38.0, "DD-r²SCAN": 40.0, "HISS": 40.0, "r²SCAN": 37.0}}, {"charge": -1, "net_spin_μB": 1, "structure_in_HSE06": "One Si lies 0.87 Å from a 6-fold site of Al, with 3 O at 1.71 to 1.83 Å and 1 Si at 2.24 Å. One Si lies 0.31 Å from a 6-fold site of Al, with 3 O at 1.69 to 1.75 Å and 1 Si at 2.24 Å. Those two atoms are 2.24 Å apart.", "relaxation_is_a_rough_one_from_an_extended_curve_in": "HSE06, DD-r²SCAN, HISS and r²SCAN", "relaxation_energy_eV": {"HSE06": 2.28, "DD-r²SCAN": 2.77, "HISS": 2.79, "r²SCAN": 2.09}, "phonon_energy_meV": {"HSE06": 44, "DD-r²SCAN": 45, "HISS": 45, "r²SCAN": 44}, "Huang_Rhys_factor": {"HSE06": 47.0, "DD-r²SCAN": 56.0, "HISS": 57.0, "r²SCAN": 42.0}}], "electron_capture": {"reaction": "Si_Al–Si_Al(0) + e⁻ → Si_Al–Si_Al(-1)", "centre": "neutral", "energy_released_eV": {"HSE06": 0.69, "DD-r²SCAN": 1.66, "HISS": 1.28, "r²SCAN": 0.57}, "barrier_rests_on_an_extended_curve_in": "HSE06, DD-r²SCAN, HISS and r²SCAN", "Marcus's_barrier_eV": {"HSE06": 0.27, "DD-r²SCAN": 0.07, "HISS": 0.16, "r²SCAN": 0.28}, "absorbed_light_that_frees_the_carrier_eV": {"HSE06": 2.85, "DD-r²SCAN": 3.95, "HISS": 3.6, "r²SCAN": 2.67}, "direct_multiphonon_cross_section_at_300_K_cm²": {"HSE06": 4e-19, "DD-r²SCAN": 7.5e-16, "HISS": 1.9e-17, "r²SCAN": 2.6e-19}, "its_range_among_the_hybrids_in_decades": 3.3, "in_HSE06": {"coupling_eV_per_u½Å": 0.08, "coupling_taken_at": "Si_Al–Si_Al(-1)", "Sommerfeld_factor_at_300_K": 1.0, "coefficient_at_300_K_cm³_per_s": 7.5e-12, "cross_section_cm²": {"150 K": 3.1e-21, "450 K": 6.3e-18}, "its_activation_energy_near_300_K_eV": 0.19}}, "hole_capture": {"reaction": "Si_Al–Si_Al(-1) + h⁺ → Si_Al–Si_Al(0)", "centre": "attractive", "energy_released_eV": {"HSE06": 7.43, "DD-r²SCAN": 8.49, "HISS": 8.17, "r²SCAN": 6.58}, "barrier_on_the_curves_eV": {"HSE06": "over 2.5", "DD-r²SCAN": "over 2.5", "HISS": "over 2.5", "r²SCAN": "over 2.5"}, "Marcus's_barrier_eV": {"HSE06": "over 2.5", "DD-r²SCAN": "over 2.5", "HISS": "over 2.5", "r²SCAN": 2.4}, "emitted_light_eV": {"HSE06": 5.26, "DD-r²SCAN": 6.2, "HISS": 5.85, "r²SCAN": 4.48}, "its_width_at_0_K_eV": {"HSE06": 0.69, "DD-r²SCAN": 0.7, "HISS": 0.7, "r²SCAN": 0.69}, "doubts_on_the_cross_section": "In HSE06 the capture releases over three times its relaxation energy, where one vibration gives far too little, and other routes usually take over. An attractive centre often captures much faster through its hydrogen-like states.", "direct_multiphonon_cross_section_at_300_K_cm²": {"HSE06": "under 1e-24", "DD-r²SCAN": "under 1e-24", "HISS": "under 1e-24", "r²SCAN": "under 1e-24"}, "in_HSE06": {"coupling_eV_per_u½Å": 0.089, "coupling_taken_at": "Si_Al–Si_Al(-1)", "Sommerfeld_factor_at_300_K": 15.0}}, "agreement_between_methods": {"the_level_lies": {"in the gap's upper half": "HSE06, DD-r²SCAN, HISS and r²SCAN"}, "the_lower_barrier_on_the_curves_is": {"the electron's": "HSE06, DD-r²SCAN, HISS and r²SCAN"}, "the_electron's_capture_is": {"not inverted": "HSE06, DD-r²SCAN, HISS and r²SCAN"}, "the_hole's_capture_is": {"inverted": "HSE06, DD-r²SCAN, HISS and r²SCAN"}, "range_of_λ_among_the_hybrids_as_percent_of_its_mean": 14}, "atoms_in_HSE06": {"orbital_that_takes_the_carrier": "By Löwdin's projections at x = 0.4 and one k-point, which can make like atoms differ, it has 51% on Si1 (mostly p) and 9% on O7 (mostly p), and 6% on the half of the atoms that is furthest from the defect.", "bonds_and_near_distances_that_change_most_Å_from_0_to_-1": ["O7–Si1 1.855 → 2.487", "O6–Al4 2.337 → 2.123", "O7–Al1 2.125 → 1.911", "O7–Al3 1.934 → 1.786", "O7–Al2 1.892 → 1.762", "Al1–O9 1.853 → 1.949"], "columns": "atom | place at x = 0, in Å from the defect's middle | move to x = 1, in Å | moments at x = 0 and 1, in μB | Bader charges likewise", "nearest_atoms": ["Si1 | 0.13 -1.08 0.19 | 0.09 -0.05 0.15 | 0.00 0.49 | 3.17 2.43", "Si2 | -0.13 1.08 -0.19 | 0.00 -0.06 0.01 | 0.00 0.03 | 1.83 1.81", "O1 | 0.88 2.16 -0.96 | -0.01 -0.03 0.01 | 0.00 0.01 | -1.73 -1.73", "O2 | -0.73 -0.68 1.57 | 0.07 0.06 0.14 | 0.00 0.07 | -1.70 -1.72", "O3 | 1.00 -0.98 -1.23 | 0.01 0.02 0.04 | 0.00 0.06 | -1.72 -1.73", "O4 | -1.65 1.00 -1.00 | 0.00 -0.03 -0.01 | 0.00 0.00 | -1.74 -1.74", "O5 | -0.73 2.02 1.13 | 0.01 0.01 0.00 | 0.00 0.00 | -1.73 -1.73", "O6 | 1.52 -1.87 1.01 | 0.17 -0.02 0.12 | 0.00 0.05 | -1.70 -1.72", "O7 | -1.25 -1.81 -0.81 | -0.26 -0.22 -0.40 | 0.00 0.10 | -1.71 -1.70", "O8 | 1.55 0.85 1.35 | 0.04 0.00 0.05 | 0.00 0.01 | -1.69 -1.69", "Al1 | 0.17 -2.10 -2.35 | -0.10 0.01 0.09 | 0.00 0.02 | 2.59 2.59", "Al2 | -2.29 -0.60 -1.83 | -0.05 -0.03 -0.06 | 0.00 0.01 | 2.59 2.59", "Al3 | -2.21 -3.31 -0.05 | 0.03 0.03 -0.08 | 0.00 0.02 | 2.59 2.59", "O9 | 1.76 -1.91 -3.29 | -0.03 0.01 0.02 | 0.00 0.00 | -1.72 -1.72", "Al4 | 2.41 -3.40 2.54 | -0.01 0.06 -0.03 | 0.00 0.00 | 2.58 2.59"]}, "curves_in_HSE06": {"columns": "x | Q in u½Å | the cell's energy in eV above its own minimum, of Si_Al–Si_Al(0) | of Si_Al–Si_Al(-1). Brackets mark a point that the curve leaves out, as one charge's electrons are changing their state there or before it, and a dash one that wasn't obtained.", "points": ["-0.69 | -2.13 | 2.669 | (3.734)", "-0.55 | -1.70 | 1.458 | (2.541)", "-0.40 | -1.22 | 0.648 | (1.746)", "-0.24 | -0.74 | 0.207 | (1.315)", "0.00 | 0.00 | 0.000 | (1.100)", "0.20 | 0.62 | 0.103 | (1.066)", "0.40 | 1.23 | 0.368 | 0.750", "0.60 | 1.85 | 0.748 | 0.351", "0.80 | 2.47 | 1.221 | 0.089", "1.00 | 3.08 | 1.775 | 0.000", "1.25 | 3.86 | 2.584 | 0.138", "1.53 | 4.70 | 3.619 | 0.594", "1.81 | 5.58 | 4.888 | 1.396", "2.11 | 6.52 | 6.476 | 2.601"]}, "host_crystal": {"primitive_cell_Å": ["-4.7596 0.0000 0.0000", "2.3798 -4.1219 0.0000", "-2.3798 1.3740 4.3321"], "supercell_matrix": [[-2, -3, -1], [0, 2, -1], [3, 0, -1]], "nearest_image_Å": 12.7, "means_over_directions_in_r²SCAN": {"optical_permittivity": 3.1, "static_permittivity": 10.1, "mean_longitudinal_optical_phonon_meV": 108}, "masses_of_one_band_and_valley_in_HSE06": {"electron": {"density_of_states": 0.38, "harmonic_mean": 0.38}, "hole": {"density_of_states": 2.1, "harmonic_mean": 0.9}}}, "notes_on_the_results": {"notes_with_values_in_HSE06_unless_they_name_another_method": ["Si_Al–Si_Al(0) is never the lowest charge (a negative U), by at least 0.02 eV: +2 and -2 are equal at 6.41 eV from the valence band's edge.", "This Si_Al–Si_Al(-1) lies 0.88 eV above the lowest that was found at that charge, and so is metastable. The level between the two charges' lowest states is at 6.55 eV from the valence band's edge.", "Si_Al–Si_Al(-1) is never the lowest charge (a negative U), by at least 0.16 eV: +2 and -2 are equal at 6.41 eV from the valence band's edge."]}, "run_times": ["HSE06 relaxation and search for lower electronic states in our DFT code, 4 runs (190 atoms): 18 to 44 s each on one H100.", "HSE06 in our DFT code: both charges' relaxations, the points of both curves, and the searches for lower electronic states (190 atoms): 141 s on one H100.", "HSE06 relaxation of the perfect supercell, and band edges in the primitive cell, in our DFT code (190 atoms): 22 s on one H200.", "HSE06 electron–phonon couplings with the band edges in our DFT code (190 atoms): 80 s on one H100.", "DD-r²SCAN in our DFT code: both charges' relaxations, the points of both curves, and the searches for lower electronic states (190 atoms): 204 s on one H100.", "DD-r²SCAN relaxation of the perfect supercell, and band edges in the primitive cell, in our DFT code (190 atoms): 14 s on one H200.", "HISS in our DFT code: both charges' relaxations, the points of both curves, and the searches for lower electronic states (190 atoms): 198 s on one H100.", "HISS relaxation of the perfect supercell, and band edges in the primitive cell, in our DFT code (190 atoms): 28 s on one H200.", "r²SCAN in our DFT code: both charges' relaxations, the points of both curves, and the searches for lower electronic states (190 atoms): 548 s on 32 vCPUs (Intel Xeon 6975P-C).", "r²SCAN relaxation of the perfect supercell, and band edges in the primitive cell, in our DFT code (190 atoms): 12 s on 32 vCPUs (AMD EPYC)."]}